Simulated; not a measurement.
{"formula": "Bi2AlSe2BrCl4", "space_group": "P-1", "property": "refractive index and optical absorption", "method": {"name": "r²SCAN with spin–orbit coupling, by independent particles, with the shift that would give HSE06's gap without the coupling, and without excitons, local fields or phonons", "program": "dft", "known_error": "In our tests it missed 15 measured gaps of compounds of Tl, Pb or Bi by 0.4 eV on average, mostly too low, and eight refractive indices were 4% too high."}, "notes": ["Each transition is smeared by 0.1 eV, which limits how well an onset is placed.", "Local fields would lower the index and the absorption most for light polarised perpendicular to its layers. In our tests on four layered semiconductors, that index less the one within the layers was 0.2 to 0.6 too high, so a large birefringence may be half the real one, and a small one many times too small or of the wrong sign.", "The remaining notes are on the crystal's structure and ground state.", "Without spin–orbit coupling, the gap in r²SCAN+rVV10 of a compound of Pb, Bi or Po can be far wider than the real one, as it is in PbTe and Bi₂Te₃.", "With spin–orbit coupling a gap in r²SCAN+rVV10 is usually too narrow, so it needn't be nearer the real one than the gap without."], "caution": "Some of these results are doubtful; see the notes after them.", "values": {"refractive_index_at_long_wavelengths": 2.58, "electronic_permittivity": 6.66, "refractive_index_at_589_nm": 3.07, "refractive_index_at_589_nm_by_polarisation": {"nearly perpendicular to the ab plane": 2.61, "at 20° from a": 3.02, "along b": 3.53}, "birefringence_at_long_wavelengths": 0.379, "birefringence_at_589_nm": 0.92, "abbe_number": null, "onset_of_direct_absorption_at_1_per_μm_eV": 1.66, "onset_above_band_gap_eV": 0.51, "onset_of_direct_absorption_at_10_per_μm_eV": 2.25, "direct_absorption_at_589_nm_per_μm": 3.8, "efficiency_of_an_ideal_solar_cell_0.5_μm_thick_by_direct_absorption_percent": 17.2}, "structure": {"cell": {"a": 6.827, "b": 8.217, "c": 11.319, "alpha": 68.86, "beta": 73.73, "gamma": 72.49}, "sites": [["Bi", "2i", 0.2786, 0.1208, 0.1235], ["Bi", "2i", 0.2788, 0.6133, 0.1309], ["Al", "2i", 0.1646, 0.2285, 0.4624], ["Se", "2i", 0.4316, 0.7103, 0.8652], ["Se", "2i", 0.4392, 0.2104, 0.8562], ["Br", "1a", 0, 0, 0], ["Br", "1c", 0, 0.5, 0], ["Cl", "2i", 0.051, 0.1534, 0.6668], ["Cl", "2i", 0.0604, 0.6487, 0.6618], ["Cl", "2i", 0.3353, 0.9888, 0.4095], ["Cl", "2i", 0.3493, 0.4229, 0.4154]], "relaxed_in": "r²SCAN+rVV10", "starting_structure": "a measured one from the Crystallography Open Database"}, "ground_state": {"method": "r²SCAN+rVV10", "program": "dft", "energy_above_hull_meV_per_atom": 0, "magnetic_order": "none"}, "notes_on_the_results": {"notes": ["Every transition is moved up by 0.34 eV, which without the coupling would make the least direct gap 2.32 eV, as in HSE06. The coupling narrows r²SCAN's least direct gap by 0.67 eV, to 1.31 eV, which the shift makes 1.66 eV. It narrows r²SCAN's band gap by 0.68 eV, and the same change turns the 1.83 eV in HSE06 into 1.15 eV.", "The absorption at 589 nm is rough: near that height above the edge, a sum on this k-mesh without the coupling is up to 70% off the converged absorption. The absorption that is given below without the coupling is the converged one.", "Some polarisation reaches 1 per μm at 1.66 eV, and at 2.52 eV all of them do, a spread of 0.87 eV. The first polarisation lies along b and the last nearly perpendicular to the ab plane, 90° apart. In between, the strongest absorption falls back to 1.6 per μm, at 1.90 eV.", "Up to 9 eV, the mean ε₂, smoothed, has peaks of 7.8 at 3.8 eV and 7.4 at 5.1 eV.", "Light of 589 nm lies above the direct gap, so the index there is the real part of a complex one, which we haven't tested and which can change fast with the wavelength. The mean index rises by 0.3230 from 656 to 486 nm, for an Abbe number of 6.4, which doesn't count, since the crystal absorbs at or near those wavelengths.", "Sunlight (AM1.5G) offers 42.6 mA/cm² above the band gap of 1.15 eV, of which a film 500 nm thick on a mirror, with no reflection at its front, absorbs 22.4 by direct transitions. With only the radiative loss of a perfect absorber with that gap, a film's efficiency would be 17.2%. With so indirect a gap a real film also absorbs with a phonon's help, as silicon does, and could be far more efficient.", "Without the coupling, by the same functional and shift, absorption would reach 1 per μm at 2.32 eV, which is 0.49 eV above its band gap of 1.83 eV; the spread between polarisations would be 0.47 eV; the index at 589 nm would be 2.75; a film's efficiency would be 9.3%."]}, "run_times": {"this_property": ["r²SCAN single point, 2 runs (20 atoms): 11 s (18 k-points) and 60 s (90 k-points) on 4 vCPUs.", "r²SCAN single point with band energies, 3 runs (20 atoms, 18 k-points): from 25 s (bands at 44 k-points) to 2.0 min (bands at 109 k-points) on 4 vCPUs, summing to 3.5 min.", "HSE06 single point with band energies (20 atoms, 30 k-points, bands at 3 k-points): 41 s on 32 vCPUs (AMD EPYC).", "r²SCAN+SOC single point with band energies (20 atoms, 18 k-points, with a search for the band edges over many further k-points): 4 s on one H100 GPU.", "r²SCAN+SOC single point with independent-particle optics (20 atoms, 24 k-points, 192-point k-mesh for the optics, 198 empty bands): 2.8 h on 16 vCPUs (AMD EPYC).", "r²SCAN single point with independent-particle optics, 2 runs (20 atoms, 99 empty bands): 2.4 min (24 k-points, 192-point k-mesh for the optics) and 15 min (40 k-points) on 16 vCPUs (AMD EPYC).", "Together these used 49 vCPU-hours and 4 s of an H100."]}}